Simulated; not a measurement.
{"formula": "BiMgCo3O8", "space_group": "R-3m", "property": "orbital make-up of the electronic states", "method": {"name": "r²SCAN+U (U = 2.3 eV on Co), with Löwdin's projections of the states", "program": "our DFT code", "known_error": "In our tests on eleven compounds of Cr to Ni, VASP's U, which acts on other orbitals than our DFT code's, gave the d states 1 to 9 points more of the valence edge, in one made the lowest empty state another band's, and moved the d states' centre up by up to 0.4 eV and the anion's p down by up to 0.6 in the five where those were compared, while another choice of orbitals often changes a share by 10 to 60% of itself."}, "notes": ["Our DFT code projects the states on free atoms' orbitals, made orthogonal by Löwdin's method, and our own script averages over energy, so counts and shares are approximate.", "A shell's centre is the mean energy of the middle 80% of its filled states, over all its element's atoms, and its marks are the means around their 10% and 90% points. Its count includes its share of the bonds, so a formally empty shell has one too.", "What a shell has below the lowest energy that is counted, as in the 2s bands of N, O and F, is left out, so its count can be short.", "Energies are from the valence-band top, and states are counted down to −12 eV, or −17 for Bi 6s. A shell may have gaps between its marks, so its centre is a mean and needn't be a level. Weight in a distant band can pull a mark far out, and the centre too.", "The U lowers the filled states of the shell that it acts on and raises the empty ones, so these figures depend on its size.", "The shares of the highest filled and the lowest empty state are means over any states that are degenerate with them. Those within 0.3 eV can differ, since a flatter band nearby can outweigh that state.", "The rest of the states lies in shells that aren't named, such as most elements' outer s, or in no orbital, as between the atoms. Most metals' empty p shells aren't projected on, so their neighbours' counts and shares take in part of that weight.", "These states are calculated without spin–orbit coupling, which would split Bi 6p.", "The remaining notes are on the crystal's structure and ground state.", "In a compound of low-spin Fe, Co or Ni without moments, the gap in r²SCAN+U can be too wide as well as too narrow."], "caution": "The crystal's structure or ground state is in some doubt; see the notes after the results.", "values": {"filled_shells": {"Bi 6s": {"electrons_per_atom": 1.3, "centre_eV": -9.67, "lower_mark_eV": -10.9, "upper_mark_eV": -2.9}, "Bi 6p": {"electrons_per_atom": 1.0, "centre_eV": -5.67, "lower_mark_eV": -7.0, "upper_mark_eV": -2.4}, "Co 3d": {"electrons_per_atom": 7.2, "centre_eV": -2.39, "lower_mark_eV": -5.3, "upper_mark_eV": -0.7}, "O 2p": {"electrons_per_atom": 5.0, "centre_eV": -3.67, "lower_mark_eV": -6.1, "upper_mark_eV": -1.0}}, "shares_within_0.3_eV_of_the_valence_band_top_percent": {"O 2p": 56, "Co 3d": 42, "the rest": 2}, "shares_within_0.3_eV_of_the_conduction_band_bottom_percent": {"O 2p": 46, "Co 3d": 26, "Bi 6s": 17, "the rest": 11}, "shares_of_the_highest_filled_state_percent": {"O 2p": 56, "Co 3d": 42, "the rest": 2}, "shares_of_the_lowest_empty_state_percent": {"O 2p": 38, "Co 3d": 33, "Bi 6s": 14, "the rest": 15}}, "structure": {"cell": {"a": 5.706, "c": 15.498}, "sites": [["Bi", "3a", 0, 0, 0], ["Mg", "3b", 0, 0, 0.5], ["Co", "9d", 0.5, 0, 0.5], ["O", "6c", 0, 0, 0.229], ["O", "18h", 0.1552, 0.8448, 0.0993]], "relaxed_in": "r²SCAN+U (U = 2.3 eV on Co)", "starting_structure": "a calculated one from the Materials Project"}, "ground_state": {"method": "r²SCAN+U", "program": "our DFT code", "energy_above_hull_meV_per_atom": 86, "magnetic_order": "none"}, "notes_on_the_results": {"notes": ["The remaining notes are on the crystal's structure and ground state.", "Learned potentials relaxed some other structures of this formula and put them higher, and DFT didn't calculate them, so one may still be lower."]}, "run_times": {"this_property": ["Our DFT code, r²SCAN+U single point with density of states (13 atoms, 6×6×6 k-mesh, 12×12×12 k-mesh for the density of states): 18 s on 16 vCPUs (AMD EPYC)."]}}